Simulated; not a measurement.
{"formula": "Rb3K(SeO3)2", "space_group": "P-3m1", "property": "relaxed structure and formation energy", "method": {"name": "r²SCAN", "program": "dft", "known_error": "On oxides and halides in our tests, it missed measured formation enthalpies by 0.07 eV per atom and volumes by 1% on average. Its competing phases and elements may have used any of our builds. Put on one zero, their energies agreed within 0.13 meV per atom in nine of ten, but about one magnetic run in fifty ended in another state."}, "notes": ["A learned potential took the relaxation's first steps, and DFT finished it. No distortion of lower symmetry was looked for, except any that an order of spins or orbitals brings, so the crystal may be unstable against one.", "The hull is built from a list of measured and predicted phases of these elements, in the same method. Most of those were relaxed by a learned potential and then loosely by DFT, which in a few left the potential's cell as it was.", "A label such as Rb1 counts that element's sites, in the structure's order.", "The formation energy is relative to bcc Rb, bcc K, trigonal Se and O₂ molecules.", "Our list of phases has no other structure of this formula, so none was compared.", "The gap in r²SCAN is typically 20 to 30% too narrow, by our tests."], "structure": {"cell": {"a": 6.249, "c": 7.385}, "sites": [["Rb", "1a", 0, 0, 0], ["Rb", "2d", "1/3", "2/3", 0.3508], ["K", "1b", 0, 0, 0.5], ["Se", "2d", "1/3", "2/3", 0.8201], ["O", "6i", 0.1918, 0.8082, 0.7222]], "relaxed_in": "r²SCAN", "before_relaxation": {"source": "a calculated one from the Open Quantum Materials Database", "space_group": "P-3m1", "cell": {"a": 6.26, "c": 7.246}, "sites": [["Rb", "1a", 0, 0, 0], ["Rb", "2d", "1/3", "2/3", 0.3467], ["K", "1b", 0, 0, 0.5], ["Se", "2d", "1/3", "2/3", 0.8256], ["O", "6i", 0.19, 0.81, 0.7249]]}}, "values": {"formation_energy_eV_per_atom": -1.599, "energy_above_hull_meV_per_atom": 0, "cohesive_energy_eV_per_atom": 3.7, "band_gap_eV": 4.71, "gap_is_direct": false, "least_direct_gap_eV": 4.92, "density_g_per_cm3": 3.65, "volume_Å3_per_atom": 20.81, "magnetic_order": "none", "dimensions_of_bonding": 3, "is_polar": false, "nearest_neighbours_Å": {"Se–O": 1.69, "K–O": 2.65, "Rb–O": 2.92}, "neighbours": {"Rb1": "6 O at 2.92 Å [RbO₆ octahedron, angles 76 to 104°]", "Rb2": "9 O (3 at 3.14 and 6 at 3.18 Å), 5 Se (1 at 3.47, 3 at 3.82 and 1 at 3.92 Å) and 3 K at 3.77 Å", "K": "6 O at 2.65 Å [KO₆ octahedron, angles 86 to 94°]", "Se": "3 O at 1.69 Å and 8 Rb at 3.47 to 3.92 Å", "O": "1 Se at 1.69 Å, 1 K at 2.65 Å and 4 Rb (1 at 2.92, 1 at 3.14 and 2 at 3.18 Å)"}, "shortest_distances_of_other_pairs_Å": {"Rb–K": 3.69}, "lowest_mixture_of_other_formulas": [{"formula": "Rb2SeO3", "space_group": "C2/m", "share_of_atoms": 0.5, "formation_energy_eV_per_atom": -1.58, "structure_is_by_analogy": true}, {"formula": "RbKSeO3", "space_group": "P-3m1", "share_of_atoms": 0.5, "formation_energy_eV_per_atom": -1.608, "structure_is_from": "OQMD"}], "energy_above_that_mixture_meV_per_atom": -5}, "notes_on_the_results": {"notes": ["The relaxed crystal is itself among the listed phases, one from OQMD.", "No moments survive from a start with parallel spins.", "The band gap is indirect, from A to K. The least direct gap lies at K."]}, "run_times": {"relaxation_and_ground_state": ["The learned potential PET-MAD, first guess at the structure, which DFT may not use (12 atoms): 12 s on 4 vCPUs (AMD EPYC).", "r²SCAN single point, 2 runs (12 atoms): 10 s (144 k-points) and 13 s (36 k-points, spin-polarised) on 4 vCPUs (Intel Xeon).", "r²SCAN relaxation (12 atoms, 36 k-points, 5 steps): 12 s on 4 vCPUs (Intel Xeon).", "r²SCAN single point with band energies, 2 runs (12 atoms, 36 k-points): 5 s (bands at 7 k-points) and 11 s (bands at 39 k-points) on 4 vCPUs (Intel Xeon).", "Together these used 4.2 vCPU-minutes."]}}